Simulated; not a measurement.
{"formula": "CaSi2B2O8", "space_group": "Pnma", "property": "surface energy and band edges", "of": {"face": "(0 0 1)", "termination": "CaB2O3, with 2 O at 0.53 Å beneath it as cut"}, "method": {"name": "r²SCAN on a slab, with HSE06 for the band edges that are marked so", "program": "dft", "known_error": "In our tests on ten faces, ionisation energies were on average 0.4 eV off in HSE06 and 0.8 in r²SCAN, and up to 1.1 and 1.7 too low (MgO), and seven faces' affinities 0.3 and 0.4 eV off on average, and up to 0.9 and 1.2; the surface energy is untested."}, "notes": ["The cut parts groups that share a corner in the crystal, and leaves the bridging O on only one of them. Such a face may bond again in a way that wasn't found, and lie much lower.", "The band edges are the crystal's own, and leave out the face's states in the gap.", "The cut breaks 6.4 B–O (1.48 Å) and 6.4 Ca–O (2.46 Å) bonds per nm², for the two new faces together.", "The slab is bare and stoichiometric. A learned potential (PET-OMat) chose its cut and starting positions, from which r²SCAN relaxed it, with its middle held. A reconstruction may have been missed.", "The remaining notes are on the crystal's structure and ground state.", "The gap in r²SCAN is typically 20 to 30% too narrow, by our tests."], "caution": "Some of these results are doubtful; see the notes after them.", "structure": {"cell": {"a": 8.038, "b": 7.734, "c": 8.773}, "sites": [["Ca", "4c", 0.1146, 0.25, 0.0769], ["Si", "8d", 0.0531, 0.0556, 0.6925], ["B", "8d", 0.2418, 0.0794, 0.4195], ["O", "4c", 0.3168, 0.25, 0.4288], ["O", "4c", 0.4859, 0.25, 0.8366], ["O", "8d", 0.1009, 0.0786, 0.3142], ["O", "8d", 0.126, 0.0423, 0.865], ["O", "8d", 0.1935, 0.0035, 0.5681]], "relaxed_in": "r²SCAN", "starting_structure": "a measured one from the Crystallography Open Database", "slab": {"atoms": 156, "thickness_A": 26.3, "surface_cell": {"a": 7.73, "b": 8.04, "gamma": 90.0}}}, "values": {"surface_energy_J_per_m2": 0.94, "ionisation_energy_eV": 7.62, "electron_affinity_eV": 1.14, "ionisation_energy_hse06_eV": 8.49, "electron_affinity_hse06_eV": 0.81, "gap_at_face_eV": 5.45, "filled_surface_states_above_valence_top_eV": 0.84, "empty_surface_states_below_conduction_bottom_eV": 0.19, "tensile_surface_stress_averaged_over_directions_N_per_m": -0.3, "outer_atoms_move_out_from_slab_middle_A": {"B": -0.33, "Ca": -0.09, "O": 0.04}}, "ground_state": {"method": "r²SCAN", "program": "dft", "energy_above_hull_meV_per_atom": 0, "magnetic_order": "none"}, "notes_on_the_results": {"notes": ["The lowest of the face's empty states lies only 1.33 eV under the vacuum level, and so may reach well outside the face.", "The gap is wider than any in our tests, so the band edges may be off by more than in those.", "Another cut of this face gives 0.99 J/m²."]}, "run_times": {"this_property": ["The learned potential PET-OMat, first guess at the structure, which DFT may not use (52 atoms): 17 s on 4 vCPUs (AMD EPYC).", "The learned potential PET-OMat, screening and relaxations of candidate slabs, 4 runs: from 4.2 min (at most 128 atoms, 1 face) to 26 min (at most 200 atoms, 6 faces) on 16 vCPUs (AMD EPYC), summing to 50 min.", "r²SCAN relaxation in a fixed cell, 8 runs (6 k-points, cell with vacuum): from 28 s (104 atoms, 6 steps) to 85 s (156 atoms, 8 steps) on 16 vCPUs, summing to 7.7 min.", "r²SCAN single point, 13 runs: from 12 s (52 atoms, 30 k-points) to 51 s (156 atoms, 9 k-points, cell with vacuum) on 16 vCPUs (AMD EPYC), summing to 6.6 min.", "r²SCAN single point, 2 runs (52 atoms, 3×3×3 k-mesh): 18 to 22 s each on 4 vCPUs (AMD EPYC).", "r²SCAN single point with band energies, 5 runs: from 8 s (52 atoms, 3×3×3 k-mesh, bands at 1 k-point) to 2.6 min (156 atoms, 9 k-points, bands at 16 k-points, cell with vacuum) on 16 vCPUs (AMD EPYC), summing to 8.1 min.", "HSE06 single point (52 atoms, 3×3×3 k-mesh): 30 s on 16 vCPUs (AMD EPYC).", "HSE06 single point, 4 runs (104 atoms, 4 k-points, cell with vacuum): 74 s to 3.7 min each on 16 vCPUs (AMD EPYC), summing to 8.0 min.", "Together these used 22 vCPU-hours.", "These runs were for 4 cuts of its faces together."]}}